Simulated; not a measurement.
{"formula": "C15H8O7S", "space_group": "P-1", "property": "refractive index and optical absorption", "method": {"name": "r²SCAN+rVV10 by independent particles, moved to HSE06's gap, without excitons, local fields, phonons or spin–orbit coupling", "program": "dft", "known_error": "In our tests on three crystals of molecules or rare-gas atoms the refractive index was 6 to 9% too high, partly because their relaxed cells are denser than the measured ones."}, "notes": ["Local fields, which are strong in a molecule or a molecular ion, would lower the index most along its bonds, and can halve the birefringence, though they hardly changed a carbonate's.", "The onsets rest on HSE06's gap, which is too narrow in such crystals, and leave out excitons, which lower a real edge and so take back much of that error, or reverse it. In our two tests, that gap lay 0.3 and 0.4 eV above the measured edge of absorption.", "Coordinates of k are in the reciprocal axes of the conventional cell."], "caution": "The crystal's structure or ground state is in some doubt; see the notes after the results.", "structure": {"cell": {"a": 9.156, "b": 9.095, "c": 9.483, "alpha": 68.35, "beta": 63.8, "gamma": 61.03}, "sites": [["C", "2i", 0.0005, 0.094, 0.1629], ["C", "2i", 0.0244, 0.646, 0.1153], ["C", "2i", 0.0424, 0.5161, 0.2519], ["C", "2i", 0.0264, 0.9475, 0.2987], ["C", "2i", 0.1121, 0.2978, 0.947], ["C", "2i", 0.1373, 0.8514, 0.8956], ["C", "2i", 0.1286, 0.1721, 0.082], ["C", "2i", 0.153, 0.7194, 0.0353], ["C", "2i", 0.1777, 0.4579, 0.31], ["C", "2i", 0.1749, 0.8985, 0.3523], ["C", "2i", 0.2941, 0.6585, 0.0929], ["C", "2i", 0.2782, 0.1144, 0.1398], ["C", "2i", 0.3052, 0.5303, 0.2277], ["C", "2i", 0.2911, 0.9739, 0.279], ["C", "2i", 0.3785, 0.9093, 0.6739], ["H", "2i", 0.1837, 0.3571, 0.4161], ["H", "2i", 0.1854, 0.7942, 0.4553], ["H", "2i", 0.3522, 0.8442, 0.6172], ["H", "2i", 0.3928, 0.7141, 0.0304], ["H", "2i", 0.414, 0.4842, 0.2715], ["H", "2i", 0.364, 1.0383, 0.6062], ["H", "2i", 0.4015, 0.9345, 0.3186], ["H", "2i", 0.5103, 0.836, 0.6847], ["O", "2i", 0.0663, 0.1369, 0.6338], ["O", "2i", 0.0779, 0.5651, 0.6708], ["O", "2i", 0.2287, 0.382, 0.8708], ["O", "2i", 0.2585, 0.9198, 0.8347], ["O", "2i", 0.3499, 0.3114, 0.6045], ["O", "2i", 0.3505, 0.5671, 0.6433], ["O", "2i", 0.3883, 0.1793, 0.0774], ["S", "2i", 0.2707, 0.4509, 0.6831]], "relaxed_in": "r²SCAN+rVV10", "starting_structure": "a measured one from the Crystallography Open Database"}, "values": {"refractive_index_at_long_wavelengths": 1.97, "electronic_permittivity": 3.88, "refractive_index_at_589_nm": 2.29, "refractive_index_at_589_nm_by_polarisation": {"at 49° from b": 1.62, "at 40° from a": 2.26, "at 39° from c": 2.83}, "birefringence_at_long_wavelengths": 0.636, "birefringence_at_589_nm": 1.216, "abbe_number": null, "onset_of_direct_absorption_at_1_per_μm_eV": 2.27, "onset_above_band_gap_eV": 0.05, "onset_of_direct_absorption_at_10_per_μm_eV": 2.3, "direct_absorption_at_589_nm_per_μm": 0, "efficiency_of_an_ideal_solar_cell_0.5_μm_thick_by_direct_absorption_percent": 16.5}, "ground_state": {"method": "r²SCAN+rVV10", "program": "dft", "energy_above_hull_meV_per_atom": 311, "magnetic_order": "none"}, "notes_on_the_results": {"notes": ["Every transition is moved up by 0.69 eV, which makes the least direct gap 2.27 eV, as in HSE06. The band gap in HSE06 is 2.22 eV, and without phonons nothing is absorbed between the two.", "The transition across r²SCAN+rVV10's least direct gap, at a point near k = (0.46, 0.16, 0.01), is weak: its Kane energy 2|p|²/m is 0.37 eV, as a mean over polarisations. The first transition at that point whose mean Kane energy is 1 eV or more lies 1.63 eV higher. But absorption is strong just above that gap, so the transition across the least direct gap doesn't describe the edge.", "Some polarisation reaches 1 per μm at 2.27 eV, and at 3.53 eV all of them do, a spread of 1.26 eV. The first polarisation lies at 32° from c and the last at 53° from b, 65° apart. In between, the strongest absorption falls back to 0.53 per μm, at 3.34 eV.", "Up to 9 eV, the mean ε₂, smoothed by 0.1 eV, has 5 peaks, of which the lowest in energy and the most prominent are 2.5 at 2.4 eV, 5.5 at 4.9 eV, 2.0 at 6.7 eV and 1.3 at 8.5 eV.", "The mean index doesn't rise from 656 nm to 486, where it is 2.16 and 2.01, so it has no Abbe number.", "Sunlight (AM1.5G) offers 10.3 mA/cm² above the band gap of 2.22 eV, of which a film 500 nm thick on a mirror, with no reflection at its front, absorbs 9.4. With only the radiative loss of a perfect absorber with that gap, a film's efficiency would be 16.5%.", "The remaining notes are on the crystal's structure and ground state.", "Its volume ends 7% smaller than in the measured structure from which it began. The calculation leaves out thermal and zero-point expansion.", "In our tests on crystals of molecules, so narrow a gap in r²SCAN+rVV10 was typically 25 to 40% narrower than HSE06's, which may itself be too narrow."]}, "run_times": {"this_property": ["HSE06 single point with band energies (62 atoms, 12 k-points, bands at 7 k-points): 63 s on 32 vCPUs (Intel Xeon).", "r²SCAN+rVV10 single point with independent-particle optics (62 atoms, 3×3×3 k-mesh, 264 bands, k·p interpolation between the k-points): 36 s on 16 vCPUs (AMD EPYC).", "r²SCAN+rVV10 single point with independent-particle optics (62 atoms, 3×3×3 k-mesh, 1 k-point for the optics, 80 empty bands): 28 s on 16 vCPUs (AMD EPYC).", "Together these used 51 vCPU-minutes."]}}